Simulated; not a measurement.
{"material": "amorphous C₇₈Si₂₂ at 2.014 g/cm³", "nominal_atomic_percent": {"C": 78.0, "Si": 22.0}, "how_its_cells_were_made": "Learned potentials (NEPs) cooled 6 melts of about 100 atoms (starting temperature 3800 to 4200 K) at 34 to 540 K/ps, at the stated density. Of several coolings of each, the amorphous one of lowest energy was annealed by the learned potential PET-MAD. The amorphous ones were 5 from NEP89. VASP, in r²SCAN+rVV10 without spin, then relaxed each glass's atoms at 0 K. Springs hindered gas molecules from forming while it was hot. The density is an input. So fast a quench leaves far more dangling bonds than a real film has, and the composition may really crystallise or unmix.", "remarks": ["Some of these results are doubtful; see the notes after them."], "cell": "Number 3 of 5. One cell's values scatter about the glass's.", "atoms_in_the_cell": {"C": 78, "Si": 22}, "structure": {"method": "A learned potential's quench, last relaxed in r²SCAN+rVV10 by our DFT code.", "cubic_cell_side_angstrom": 10.863, "positions_angstrom": {"C": [[5.29, 3.73, 3.81], [7.5, 9.02, 1.29], [4.23, 5.94, 7.21], [9.66, 0.63, 10.23], [1.37, 2.99, 7.91], [3.99, 4.22, 0.86], [8.42, 3.6, 9.92], [6.79, 7.95, 0.78], [3.55, 3.38, 10.65], [9.47, 6.86, 5.39], [7.59, 4.12, 0.01], [4.2, 8.41, 7.17], [0.89, 4.63, 6.17], [5.29, 5.09, 0.94], [10.55, 1.55, 2.88], [2.86, 9.69, 5.53], [1.3, 5.4, 5.08], [2.27, 0.92, 7.17], [8.73, 8.42, 7.41], [2.3, 8.41, 5.28], [3.75, 4.04, 3.49], [5.72, 1.58, 9.83], [3.91, 9.61, 6.46], [3.21, 2.47, 5.44], [5.84, 6.45, 4.39], [9.29, 5.3, 5.73], [9.68, 8.04, 6.43], [1.84, 2.63, 3.34], [1.45, 2.73, 0.86], [1.96, 9.15, 2.48], [1.47, 0.2, 3.88], [0.04, 2.72, 0.8], [2.55, 1.98, 8.19], [9.97, 3.71, 7.58], [0.43, 9.8, 7.35], [2.12, 3.16, 2.04], [10.34, 4.55, 6.52], [6.72, 6.25, 3.23], [3.06, 8.52, 2.38], [5.3, 8.53, 8.02], [2.35, 2.52, 10.62], [3.29, 3.93, 2.07], [1.04, 10.06, 2.88], [0.02, 2.99, 8.39], [2.33, 0.05, 4.96], [7.11, 2.02, 7.94], [5.19, 0.64, 2.64], [1.81, 3.82, 6.92], [2.85, 3.03, 4.17], [0.95, 8.19, 5.33], [5.39, 0.51, 3.92], [3.32, 7.32, 5.25], [8.85, 3.36, 2.21], [3.85, 2.69, 7.78], [4.24, 7.91, 2.51], [5.13, 0.84, 1.38], [2.1, 1.55, 9.54], [0.9, 1.52, 3.5], [5.38, 1.1, 0.18], [1.45, 10.79, 7.76], [3.3, 3.53, 6.61], [8.19, 9.95, 0.42], [10.3, 10.01, 8.35], [1.17, 0.47, 9.15], [4.05, 4.79, 6.23], [5.53, 4.9, 9.23], [10.73, 0.05, 9.41], [2.6, 1.18, 5.85], [7.81, 3.92, 1.46], [3.82, 7.14, 6.66], [10.08, 2.63, 1.97], [5.77, 7.33, 8.66], [8.98, 9.54, 8.28], [6.85, 1.19, 9.1], [5.11, 5.97, 8.42], [6.34, 5.11, 10.54], [9.31, 10.71, 0.68], [0.09, 8.8, 6.31]], "Si": [[5.67, 4.88, 5.3], [5.54, 10.28, 6.99], [3.08, 5.51, 4.74], [6.23, 9.85, 4.69], [6.98, 6.94, 10.12], [5.58, 6.88, 1.74], [8.08, 9.32, 3.14], [9.35, 4.67, 3.56], [8.48, 7.08, 3.67], [8.09, 10.66, 9.56], [10.36, 6.31, 2.24], [4.75, 3.23, 9.28], [8.16, 3.51, 8.09], [7.62, 7.03, 7.92], [5.51, 1.76, 7.08], [9.97, 2.53, 10.07], [10.08, 10.64, 2.42], [4.85, 7.96, 4.31], [6.38, 4.53, 2.46], [7.6, 5.11, 6.57], [5.16, 2.13, 4.8], [0.22, 6.74, 4.43]]}}, "density": {"method": "It's an input.", "g_per_cm3": 2.01}, "pressure": {"method": "The static pressure at that density, in r²SCAN+rVV10 by our DFT code.", "known_error": "It was within 1.5 GPa of VASP's in 19 films. It depends on the quench, and isn't a prediction of a deposited film's stress.", "gpa": -2.9}, "thermal_conductivity": {"method": "Calculated by the harmonic theory of Allen and Feldman, in r²SCAN+rVV10 without spin, by our plane-wave PAW DFT code. That relaxed the cell's atoms again at its volume, to 0.003 eV/Å, and found its force constants by perturbation theory, at 500 eV and the k-point (¼, ¼, ¼). They were interpolated to 4×4×4 wavevectors. The long-ranged forces of the Born charges are left out in this cell, where the filled and empty levels at that k-point, which may be a defect's, lie within 0.5 eV, and the levels there are smeared by 0.05 eV. A mode's diffusivity sums its couplings to the others by the heat flux, and we gave that sum's delta function a Gaussian's standard deviation of 2.1 meV, which is four spacings of the lower half of the modes. The modes have Bose–Einstein statistics, and the structure is frozen at every temperature. Anharmonicity, the long free paths of sound waves, any electrons' heat and a film's interfaces are left out.", "known_error": "It failed its check, and can read far too low. For 17 films of silicon nitride, silicon and carbon at room temperature, it gave a median 0.7 of the measured value, and 0.4 to 1.0 for eight in ten. It told them apart no better than one constant does. Hydrogenated silicon came out at a third of the measured value, and a bulk diamond-like carbon at under a tenth. Three carbon films read 0.8 to 1.5 at room temperature, and 0.4 to 0.9 at 100 K.", "cautions": ["Some of these results are doubtful; see the notes after them."], "at_300_k_w_per_m_k": 0.956, "along_x_y_and_z_at_300_k_w_per_m_k": [0.956, 0.955, 0.957], "by_temperature_w_per_m_k": {"100 K": 0.364, "150 K": 0.576, "200 K": 0.74, "250 K": 0.864, "300 K": 0.956, "400 K": 1.08, "500 K": 1.15, "600 K": 1.2}, "notes_on_the_results": {"cautions": ["In this cell, halving or doubling the Gaussian changes the value at 100 K by 14%."]}}, "notes_on_the_results": {"remarks": ["1 of the 6 melts ended with crystallites or stacked layers, and is left out.", "The cells that count have small voids, as 2% of their volume lies over 2.5 Å from any atom."]}, "run_times": ["r²SCAN+rVV10 relaxation, perturbation theory and Allen–Feldman sums in our DFT code (100 atoms): 483 s on 16 vCPUs (AMD EPYC)."]}